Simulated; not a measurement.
{"formula": "LaScGe3", "space_group": "P6_3/mmc", "property": "Bader charges", "method": {"name": "r²SCAN, with Bader's analysis of the density", "program": "our DFT code", "known_error": "In our tests on over 100 crystals, our DFT code's and VASP's mean charges of an element differed by 0.01 e in the median, and by about 0.3 e at most, in perchlorates, where our DFT code's match a calculation with all the electrons."}, "notes": ["A Bader charge is not an oxidation state: in a salt it's usually smaller, and in an alloy it also counts how the atoms share the space.", "Our own script averages the atoms' charges, and gives any maximum of the density on a bond between two like atoms of a non-metal or metalloid to those atoms.", "Electrons between the atoms, as in an electride, count as an atom's unless the density has a maximum there."], "caution": "The crystal's structure or ground state is in some doubt; see the notes after the results.", "values": {"mean_charges_e": {"La": 1.57, "Sc": 1.43, "Ge": -1.0}, "mean_basin_volumes_Å3": {"La": 22.9, "Sc": 11.6, "Ge": 25.7}}, "structure": {"cell": {"a": 6.422, "c": 6.24}, "sites": [["La", "2c", "1/3", "2/3", 0.25], ["Sc", "2a", 0, 0, 0], ["Ge", "6h", 0.7972, 0.5944, 0.25]], "relaxed_in": "r²SCAN", "starting_structure": "a calculated one from the Alexandria database"}, "ground_state": {"method": "r²SCAN", "program": "our DFT code", "energy_above_hull_meV_per_atom": 28, "magnetic_order": "ferromagnetic"}, "notes_on_the_results": {"notes": ["The remaining notes are on the crystal's structure and ground state.", "DFT often gives a metal weak moments that the real one lacks, so this one's may not be real."]}, "run_times": {"this_property": ["Our DFT code, r²SCAN single point with Bader charges (10 atoms, 8×8×8 k-mesh, spin-polarised): 33 s on 16 vCPUs (AMD EPYC)."]}}